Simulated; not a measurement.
{"molecule": "ScH", "what": "How scandium monohydride ionises, takes up an electron and breaks into ions, in the gas", "formula": "HSc", "about": "Each species is calculated as one molecule in vacuum, in its lowest form found. Molecules are chosen to fill series, and some have never been made.", "series": ["The ions of MH, in the gas", "The ions of ScX, in the gas", "The ions of ScHₙ, in the gas", "Ions by the loss of H from MH, in the gas", "Ions by the loss of X from ScX, in the gas", "Ions by the loss of H from ScHₙ, in the gas"], "method": {"program": "PySCF 2.15.1, with density fitting. Our own code converges most of its orbitals, by direct minimisation, moves the atoms, and does some of its sums in a faster order.", "structures": "Relaxed in ωB97X-D3(BJ) and def2-TZVP (def2-SVP on C and H past 12 atoms), with core potentials beyond Kr, and with diffuse s and p functions for an anion. Differences of its forces gave the harmonic vibrations. Hirshfeld's charges and spins rest on spherical, spin-restricted Hartree–Fock atoms in their ground configurations, with fractional fillings.", "search": "A neutral's shapes, conformers and spins were searched with the learned potential OrbMol-v2, and then with DFT. Each ion was relaxed in its likely spins, first in def2-SVP, from the neutral's structure, from forms that the potential proposed and, with up to 8 atoms, from stretched and bent ones. It's the lowest form that any start reached, even if its bonds changed. Other isomers weren't searched for, and may lie lower.", "energies": "Differences of single points on those structures, with all electrons and scalar relativity (X2C), in x2c-TZVPPall with diffuse s, p and d functions (on H, x2c-TZVPall with a diffuse s). Each electronic state is the lowest found in ωB97X-D3(BJ), and the other methods start from it. Open shells are unrestricted, and so is a singlet where that was found to lower it. The main method is ωB97M-V, whose VV10 term is added after convergence, and B2GP-PLYP is a double hybrid. Each species has the spin that is lowest in ωB97M-V, unless all three other functionals put another lower. PBE0, and r²SCAN more so, tend to spread a hole or an extra electron too widely, which makes such ions too stable. An anion counts only if it holds its electron, in ωB97M-V and at its own structure, since the energy of one that doesn't depends on the basis.", "CCSD(T)": "On BHandHLYP's determinant of the same state, in x2c-QZVPPall with diffuse s to f functions (on H, x2c-TZVPPall with diffuse s and p). The empty orbitals are cut to the natural ones with fillings over about 10⁻⁴, and MP2 adds the rest. The valence is correlated, with the outer core of groups 1 to 12 and the filled d shell of groups 13 and 14. It isn't extrapolated to a complete basis.", "shared_terms": "Every method's value includes the same spin–orbit shift, from two-component X2C with Boettger's screening, in a split-valence basis, with 30% exact and 70% non-collinear Slater exchange, whose spin part is scaled where a transition metal's spin would otherwise change. In tests that scaling itself lowered a state by up to 0.14 eV (2% of an ionisation energy), and which states had it isn't recorded. The shift can also miss much of a degenerate level's lowering, which matters most in small radicals of heavy metals. Adiabatic values and thresholds are for 0 K, with the same unscaled zero-point energies. Vertical ones have none. An affinity is positive where the anion lies below the neutral."}, "checks_against_measurements": ["On 24 measured vertical ionisation energies of transition metals' compounds (d⁰ and d¹⁰ halides and oxides, metallocenes and two carbonyls), ωB97M-V is off by a mean of 0.22 eV (2.3%), which passes the limit of 5% that was set beforehand, as do its trends. It had no case like this one, so this counts as unchecked.", "On 23 measured adiabatic ionisation energies of transition metals' compounds (small oxides, carbonyls, Cp compounds and three monofluorides), ωB97M-V is off by a mean of 0.22 eV (2.9%), which passes the limit of 5% that was set beforehand, as do its trends. It had no case like this one, so this counts as unchecked.", "On 36 measured adiabatic electron affinities of transition metals' compounds (mostly oxides and carbonyls, with only two halides), ωB97M-V is off by a mean of 0.20 eV (9.8%), which passes the limit of 12% that was set beforehand, as do its trends. It had no case like this one, so this counts as unchecked.", "On 14 measured vertical detachment energies (two thirds of them of metal halides' closed-shell anions), ωB97M-V is off by a mean of 0.13 eV (2.7%), but that is too few to judge. It gave no value for 1 more. Its mean signed error is -2.0%, and its largest is 0.22 eV. Its differences between related molecules are 17% off, and 5 of the 5 that are clearly not zero have the right sign. The other methods' mean errors are PBE0-D3(BJ) 11.1% on 14, r²SCAN-D4 15.0% on 14, B2GP-PLYP-D3(BJ) 5.4% on 14, CCSD(T) 1.2% on 14.", "On 16 measured thresholds of dissociative ionisation (of halomethanes, three hydrides and three carbonyls), ωB97M-V is off by a mean of 0.25 eV (2.1%), which passes the limit of 3% that was set beforehand, as do its trends. It had no case like this one, so this counts as unchecked.", "Vertical affinities and the other thresholds have no check of their own."], "check_of_the_search": "120 of these molecules, of up to 25 atoms, were drawn at random and calculated again from other starts, with twice the search. Of 63 main-group ones, 59 kept their ionisation energies and adiabatic affinity within 0.05 eV (about 0.5% of an ionisation energy), and in 1 a value changed by over 0.2 eV or only one search found the ion. Of 57 with a transition metal, 54 kept their ionisation energies and adiabatic affinity within 0.05 eV (about 0.5% of an ionisation energy), and in none a value changed by over 0.2 eV or only one search found the ion.", "check_in_a_second_code": "Psi4 1.11 repeated ωB97M-V's single points for 56 small molecules drawn at random, from its own first guess and with no search for the electronic state. Of 99 adiabatic ionisation energies and affinities, 88 agree within 0.02 eV (about 0.2% of an ionisation energy, or 1% of an affinity), and 9 differ by over 0.1 eV. In 8 of those Psi4's total energies are the higher, as they would be if it stopped in a higher state. The median difference is 0.3 meV. ", "doubts": ["Some of these results are doubtful; see the notes after them."], "ionisation": {"vertical_ionisation_energy": {"eV": {"ωB97M-V": 6.21, "PBE0-D3(BJ)": 6.22, "r²SCAN-D4": 6.34, "B2GP-PLYP-D3(BJ)": 6.25, "CCSD(T)": 6.45}, "agreement": "They agree on its sign, and span 0.24 eV (4% of ωB97M-V's).", "of_which_eV": {"spin–orbit": 0.0}}, "adiabatic_ionisation_energy": {"eV": {"ωB97M-V": 6.22, "PBE0-D3(BJ)": 6.23, "r²SCAN-D4": 6.34, "B2GP-PLYP-D3(BJ)": 6.26, "CCSD(T)": 6.46}, "agreement": "They agree on its sign, and span 0.24 eV (4% of ωB97M-V's).", "of_which_eV": {"zero-point": 0.01, "spin–orbit": 0.0}}, "the_ion's_relaxation_from_the_neutral's_structure_in_ωB97M-V_eV": 0.0, "the_orbital_that_is_emptied_in_ωB97M-V": {"percent_on": {"Sc 4s": 60, "Sc 3d": 26, "beyond the free atoms' filled and partly filled shells": 12}, "rms_radius_Å": 1.8, "note": "One of the two states is a broken-symmetry singlet, which can make this orbital too local.", "without_that_electron_it_is_a": "doublet"}}, "attachment": {"vertical_electron_affinity": {"eV": {"ωB97M-V": 0.52, "PBE0-D3(BJ)": 0.65, "r²SCAN-D4": 0.63, "B2GP-PLYP-D3(BJ)": 0.53, "CCSD(T)": 0.57}, "agreement": "They agree on its sign, and span 0.13 eV (25% of ωB97M-V's).", "of_which_eV": {"spin–orbit": 0.0}}, "adiabatic_electron_affinity": {"eV": {"ωB97M-V": 0.63, "PBE0-D3(BJ)": 0.74, "r²SCAN-D4": 0.71, "B2GP-PLYP-D3(BJ)": 0.65, "CCSD(T)": 0.69}, "agreement": "They agree on its sign, and span 0.11 eV (17% of ωB97M-V's).", "of_which_eV": {"zero-point": 0.02, "spin–orbit": 0.0}}, "anion's_vertical_detachment_energy": {"eV": {"ωB97M-V": 0.82, "PBE0-D3(BJ)": 0.75, "r²SCAN-D4": 0.73, "B2GP-PLYP-D3(BJ)": 0.78, "CCSD(T)": 0.99}, "agreement": "They agree on its sign, and span 0.26 eV (32% of ωB97M-V's).", "of_which_eV": {"spin–orbit": 0.0}}, "the_ion's_relaxation_from_the_neutral's_structure_in_ωB97M-V_eV": -0.09, "the_extra_electron's_orbital_in_the_relaxed_anion_in_ωB97M-V": {"percent_on": {"Sc 4s": 64, "H 1s": 9, "Sc 3d": 5, "beyond the free atoms' filled and partly filled shells": 23}, "rms_radius_Å": 2.8, "without_that_electron_it_is_a": "triplet"}}, "breaking": {"a_threshold_is": "The least energy that an electron has to bring, for two parts at rest in their lowest forms. An ion can appear later than that, since no barrier or rate of breaking is calculated, and attachment happens only at the molecule's resonances, which aren't calculated either. A negative threshold means that the step gives out energy. To break a bond into neutrals or an ion pair, an electron usually has to excite the molecule first, which can take several eV more than the energy given. Only the breaks that are listed were calculated, and another, such as one within a ligand or the loss of H2 or HX, may need less.", "breaks": [{"parts": [{"species": "Sc", "name": "scandium atom", "spins": {"Sc": "doublet", "Sc⁺": "triplet"}, "in_ωB97M-V_eV": {"adiabatic ionisation energy": 6.47}, "notes": ["The lowest form found of Sc⁻ doesn't hold its electron in ωB97M-V."]}, {"species": "H", "name": "hydrogen atom", "spins": {"H": "doublet", "H⁺": "singlet", "H⁻": "singlet"}, "in_ωB97M-V_eV": {"adiabatic ionisation energy": 13.45, "adiabatic electron affinity": 0.76}}], "thresholds": [{"bond dissociation energy at 0 K": "ScH → Sc + H", "eV": {"ωB97M-V": 2.28, "PBE0-D3(BJ)": 2.3, "r²SCAN-D4": 2.57, "B2GP-PLYP-D3(BJ)": 2.12, "CCSD(T)": 2.26}, "agreement": "They agree on its sign, and span 0.45 eV (20% of ωB97M-V's).", "of_which_eV": {"zero-point": -0.09, "spin–orbit": 0.0}}, {"dissociative ionisation": "e⁻ + ScH → Sc⁺ + H + 2 e⁻", "eV": {"ωB97M-V": 8.75, "PBE0-D3(BJ)": 8.64, "r²SCAN-D4": 8.69, "B2GP-PLYP-D3(BJ)": 8.59, "CCSD(T)": 8.82}, "agreement": "They agree on its sign, and span 0.23 eV (3% of ωB97M-V's).", "of_which_eV": {"zero-point": -0.09, "spin–orbit": 0.0}, "dissociation_energy_of_ScH⁺_into_these_in_ωB97M-V_eV": 2.53}, {"dissociative ionisation": "e⁻ + ScH → Sc + H⁺ + 2 e⁻", "eV": {"ωB97M-V": 15.73, "PBE0-D3(BJ)": 15.94, "r²SCAN-D4": 16.17, "B2GP-PLYP-D3(BJ)": 15.7, "CCSD(T)": 15.87}, "agreement": "They agree on its sign, and span 0.47 eV (3% of ωB97M-V's).", "of_which_eV": {"zero-point": -0.09, "spin–orbit": 0.0}, "dissociation_energy_of_ScH⁺_into_these_in_ωB97M-V_eV": 9.51}, {"dissociative attachment": "e⁻ + ScH → Sc + H⁻", "eV": {"ωB97M-V": 1.52, "PBE0-D3(BJ)": 1.72, "r²SCAN-D4": 1.89, "B2GP-PLYP-D3(BJ)": 1.61, "CCSD(T)": 1.54}, "agreement": "They agree on its sign, and span 0.37 eV (24% of ωB97M-V's).", "of_which_eV": {"zero-point": -0.09, "spin–orbit": 0.0}, "dissociation_energy_of_ScH⁻_into_these_in_ωB97M-V_eV": 2.15}, {"ion pair": "e⁻ + ScH → Sc⁺ + H⁻ + e⁻", "eV": {"ωB97M-V": 7.99, "PBE0-D3(BJ)": 8.06, "r²SCAN-D4": 8.01, "B2GP-PLYP-D3(BJ)": 8.08, "CCSD(T)": 8.1}, "agreement": "They agree on its sign, and span 0.11 eV (1% of ωB97M-V's).", "of_which_eV": {"zero-point": -0.09, "spin–orbit": 0.0}}]}], "notes": ["In ωB97M-V the lowest dissociative ionisation here is e⁻ + ScH → Sc⁺ + H + 2 e⁻, at 8.75 eV. It's the lowest in the other methods too."]}, "structures": [{"species": "ScH", "spin": "singlet", "⟨S²⟩_in_ωB97M-V": 0.34, "spins_relaxed": ["singlet", "triplet"], "electronic_energies_of_other_low_spins_over_this_one_eV": {"triplet": {"ωB97M-V": 0.16, "PBE0-D3(BJ)": -0.02, "r²SCAN-D4": -0.02, "B2GP-PLYP-D3(BJ)": 0.11}}, "starts_relaxed": {"by the learned potential": 18, "by DFT": 6}, "in_ωB97X-D3(BJ)": {"parts": [{"part": "Sc", "count": 1, "Hirshfeld_charge_e": 0.23, "Hirshfeld_spin": 0.0}, {"part": "H", "count": 1, "distances_Å": {"Sc–H": 1.787}, "Hirshfeld_charge_e": -0.23, "Hirshfeld_spin": 0.0}], "zero_point_energy_eV": 0.094, "harmonic_wavenumbers_cm⁻¹": "1522", "atoms_Å": "Sc 0.000 0.000 0.000; H -0.951 -1.492 -0.249"}}, {"species": "ScH⁺", "spin": "doublet", "⟨S²⟩_in_ωB97M-V": 0.75, "starts_relaxed": {"by DFT": 4}, "in_ωB97X-D3(BJ)": {"parts": [{"part": "Sc", "count": 1, "Hirshfeld_charge_e": 1.17, "Hirshfeld_spin": 1.01}, {"part": "H", "count": 1, "distances_Å": {"Sc–H": 1.779}, "Hirshfeld_charge_e": -0.17, "Hirshfeld_spin": -0.01}], "zero_point_energy_eV": 0.104, "harmonic_wavenumbers_cm⁻¹": "1670", "atoms_Å": "Sc 0.000 0.000 0.000; H -0.931 -1.492 -0.271"}}, {"species": "ScH⁻", "spin": "doublet", "⟨S²⟩_in_ωB97M-V": 0.76, "spins_relaxed": ["doublet", "quartet"], "starts_relaxed": {"by DFT": 5}, "in_ωB97X-D3(BJ)": {"parts": [{"part": "Sc", "count": 1, "Hirshfeld_charge_e": -0.68, "Hirshfeld_spin": 1.0}, {"part": "H", "count": 1, "distances_Å": {"Sc–H": 1.977}, "Hirshfeld_charge_e": -0.32, "Hirshfeld_spin": 0.0}], "zero_point_energy_eV": 0.074, "harmonic_wavenumbers_cm⁻¹": "1200", "atoms_Å": "Sc 0.000 0.000 0.000; H -1.077 -1.639 -0.250"}}], "notes_on_the_results": {"doubts": ["The methods disagree on the spin of ScH: the triplet is lower in PBE0-D3(BJ) and r²SCAN-D4, by up to 0.02 eV. The relaxed ScH is taken as the singlet in every method.", "In ωB97M-V, ScH is a mixture of spins (⟨S²⟩ is 0.34, against 0.00 for a pure singlet), and no energy is corrected for that.", "In r²SCAN-D4, Sc⁺ slid away from the electronic state that it started in.", "The lowest state of ScH⁺ at the neutral's structure differs from the neutral's by more than one electron's orbital, so a spectrum's first strong band may be another's."]}, "run_times": ["search over shapes, conformers and spins, with the learned potential OrbMol-v2 (2 atoms): 9 s on 4 vCPUs (AMD EPYC).", "ωB97X-D3(BJ) relaxations of a neutral species, with its vibrations, and its single points in four functionals and with spin–orbit coupling, and its ions at that structure, its Hartree–Fock orbitals and its dipole in small fields, in PySCF, 3 runs (1 to 2 atoms): 6 to 108 s each on 4 vCPUs (AMD EPYC).", "CCSD(T) in a quadruple-zeta basis, in PySCF, 8 runs (1 to 2 atoms): 4 to 29 s each on 4 vCPUs (AMD EPYC, Intel Xeon).", "ωB97X-D3(BJ) relaxations of a cation, with its vibrations, and its single points in four functionals and with spin–orbit coupling, in PySCF, 3 runs (1 to 2 atoms): 4 to 51 s each on 4 vCPUs (AMD EPYC).", "ωB97X-D3(BJ) relaxations of an anion, with its vibrations, and its single points in four functionals and with spin–orbit coupling, in PySCF, 2 runs (1 to 2 atoms): 4 to 87 s each on 4 vCPUs (AMD EPYC).", "ωB97X-D3(BJ) relaxations of an anion, in PySCF (1 atoms): 58 s on 4 vCPUs (Intel Xeon).", "a repeat of two charges' ωB97M-V single points, for the orbital between them, in PySCF, 2 runs (2 atoms): 15 to 17 s each on 4 vCPUs (AMD EPYC)."]}